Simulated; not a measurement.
{"formula": "ZrRhPtIn", "space_group": "F-43m", "property": "optical response and colour of a metal", "method": {"name": "r²SCAN", "program": "dft", "known_error": "In our tests on 21 metals, its reflectance near 633 nm missed the measured one by 4 percentage points in the median, but by 19 to 28 in copper, TiN and AuAl₂, and in an earlier test by 38 in VN."}, "notes": ["The spectrum is that of independent particles, without local fields or spin–orbit coupling. The free electrons' damping isn't calculated, but taken as 0.1 eV. The transitions between bands are smeared by 0.1 eV, and their lifetimes, which would smooth peaks and dips, are left out.", "A reflectance is a flat surface's at normal incidence, and the colour is that of its mirror reflection in daylight. They and ε are means over polarisations. The film is free-standing and has that mean ε, and the sunlight is AM1.5G. The sphere is far smaller than the wavelength, and a value for a range is a mean over photon energy. The dip is the lowest clear local minimum from 390 to 750 nm, and its place is only rough.", "The lowest plasmon is taken as the first energy at which ε₁ rises through zero with an ε₂ under 2, or under 5 if that zero is sharp. The strongest peak of energy loss can lie far higher. Over 8 eV ε₁ often grazes zero, so the plasmon can be many eV wide, and another zero could have counted. Its energy hasn't been tested against measurement."], "structure": {"cell": {"a": 6.544}, "sites": [["Zr", "4a", 0, 0, 0], ["Rh", "4c", 0.25, 0.25, 0.25], ["Pt", "4d", 0.75, 0.75, 0.75], ["In", "4b", 0.5, 0.5, 0.5]], "relaxed_in": "r²SCAN", "starting_structure": "a calculated one from the Alexandria database"}, "values": {"unscreened_plasma_energy_of_free_electrons_eV": 4.75, "lowest_plasmon_eV": 12.93, "interband_onset_eV": null, "reflectance_percent": {"450 nm": 45, "550 nm": 40, "633 nm": 38, "650 nm": 37}, "permittivity_at_633_nm": {"ε1": 6.1, "ε2": 11}, "dip_in_reflectance": {"wavelength_nm": 720, "reflectance_percent": 33}, "interband_ε2": {"0.5 eV": 47, "0.75 eV": 49, "1 eV": 35, "1.25 eV": 13, "1.5 eV": 8.4, "2 eV": 11, "3 eV": 19, "5 eV": 10}, "colour_CIELAB": {"L*": 70, "a*": 0, "b*": -6, "C*": 6}, "sunlight_absorbed_by_an_opaque_piece_percent": 46, "daylight_through_a_10_nm_film_percent": 33, "absorption_of_a_small_sphere_in_water_um2_per_um3": {"400 to 700 nm": 12, "700 to 1350 nm": 9.6}, "mean_interband_ε2_from_800_to_2500_nm": 30}, "ground_state": {"method": "r²SCAN", "program": "dft", "energy_above_hull_meV_per_atom": 67, "magnetic_order": "none"}, "notes_on_the_results": {"notes": ["The mean ε₁ first rises through zero at 1.65 eV, but with an ε₂ of 7.5 that is too damped to count as a plasmon. The lowest zero that is sharp, or has little loss, is the plasmon at 12.93 eV.", "Up to 8 eV, the mean ε₂ of the transitions between bands has a local peak of 19 at 3.0 eV. It is already over 1 at 0.3 eV, the lowest energy that is looked at, so no onset is given. A clear window, in which it stays under 1 just above the plasmon, is looked for only where the plasmon lies under 5 eV.", "Between 0.5 and 5 eV, a small sphere of it in water absorbs with its most prominent peak at 1.60 eV, where its cross-section for each volume is 21 μm² per μm³ and ε is −1.9 + 7.8i. By 5 eV that cross-section has risen further, to 53. The sphere's plasmon needs ε₁ near −3.5 and a small ε₂."]}, "run_times": {"this_property": ["r²SCAN single point with independent-particle optics (4 atoms, 1,024 k-points, 68 bands, k·p interpolation between the k-points): 19 s on 4 vCPUs (Intel Xeon)."]}}